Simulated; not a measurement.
{"formula": "Ac2SnBr8", "space_group": "C2/m", "property": "relaxed structure and formation energy", "method": {"name": "r²SCAN+rVV10", "program": "dft", "known_error": "On layered crystals in our tests, it missed measured formation enthalpies by 0.08 eV per atom and volumes by 1.9% on average."}, "notes": ["The values with spin–orbit coupling rest on a further run, with no atom moved. All the others leave it out.", "The hull is built from a list of measured and predicted phases of these elements, in the same method. Most of those were relaxed by a learned potential and then loosely by DFT, which in a few left the potential's cell as it was.", "A label such as Br1 counts that element's sites, in the structure's order.", "The formation energy is relative to fcc Ac, grey Sn and solid Br₂.", "Our list of phases has no other structure of this formula, so none was compared.", "Actinium has no stable isotope, so this crystal is radioactive.", "The gap of a halide in r²SCAN+rVV10 is typically 25 to 35% too narrow, by our tests."], "values": {"formation_energy_eV_per_atom": -1.908, "energy_above_hull_meV_per_atom": 60, "cohesive_energy_eV_per_atom": 4.0, "band_gap_eV": 2.84, "gap_is_direct": false, "least_direct_gap_eV": 3.08, "density_g_per_cm3": 5.4, "volume_Å3_per_atom": 33.9, "magnetic_order": "none", "formation_energy_with_spin_orbit_eV_per_atom": -1.899, "band_gap_with_spin_orbit_eV": 2.78, "least_direct_gap_with_spin_orbit_eV": 2.99, "dimensions_of_bonding": 2, "is_polar": false, "nearest_neighbours_Å": {"Sn–Br": 2.97, "Ac–Br": 3.04}, "neighbours": {"Ac": "8 Br at 3.04 to 3.25 Å", "Sn": "6 Br (4 at 2.97 and 2 at 3.01 Å) [SnBr₆ octahedron, angles 81 to 99°]", "Br1": "2 Ac at 3.04 Å (94° apart)", "Br2": "1 Sn at 3.01 Å and 2 Ac at 3.22 Å", "Br3": "3 Ac (2 at 3.20 and 1 at 3.25 Å)", "Br4": "2 Sn at 2.97 Å and 1 Ac at 3.19 Å"}, "lowest_mixture_of_other_formulas": [{"formula": "AcBr3", "space_group": "P6_3/m", "share_of_atoms": 0.727, "formation_energy_eV_per_atom": -2.394, "structure_is_from": "the Materials Project"}, {"formula": "SnBr2", "space_group": "Pnma", "share_of_atoms": 0.273, "formation_energy_eV_per_atom": -0.832, "structure_is_from": "the Materials Project"}], "energy_above_that_mixture_meV_per_atom": 60}, "structure": {"cell": {"a": 21.587, "b": 4.45, "c": 7.764, "beta": 89.84}, "sites": [["Ac", "4i", 0.3396, 0, 0.6761], ["Sn", "2a", 0, 0, 0], ["Br", "4i", 0.105, 0, 0.5412], ["Br", "4i", 0.139, 0, 0.0309], ["Br", "4i", 0.2667, 0, 0.3105], ["Br", "4i", 0.4847, 0, 0.7496]], "relaxed_in": "r²SCAN+rVV10", "before_relaxation": {"source": "a calculated one from the Alexandria database", "space_group": "C2/m", "cell": {"a": 23.141, "b": 4.451, "c": 8.573, "beta": 97.62}, "sites": [["Ac", "4i", 0.3421, 0, 0.6669], ["Sn", "2a", 0, 0, 0], ["Br", "4i", 0.112, 0, 0.5254], ["Br", "4i", 0.1316, 0, 0.0581], ["Br", "4i", 0.2581, 0, 0.329], ["Br", "4i", 0.4825, 0, 0.7618]]}}, "notes_on_the_results": {"notes": ["DFT reaches this structure both by itself and after a learned potential has taken the relaxation's first steps. No distortion of lower symmetry was looked for, except any that an order of spins or orbitals brings, so the crystal may be unstable against one.", "Through its 8 Br, Ac shares faces with 2 Ac, and edges with 2 Ac and 2 Sn. Through its 6 Br, Sn shares edges with 4 Ac and 2 Sn.", "The strongest bonds, judged by their lengths, form layers, and the shortest contact between those is Br–Br at 3.78 Å.", "No moments survive from a start with parallel spins.", "The band gap is indirect, from the zone-boundary point k = (0.5, 0.5, 0.5) to Γ. The least direct gap lies at the zone-boundary point k = (1, 0, 0). Here k is in the reciprocal axes of the conventional cell."]}, "run_times": {"relaxation_and_ground_state": ["The learned potential PET-MAD, first guess at the structure, which DFT may not use (11 atoms): 14 s on 4 vCPUs (AMD EPYC).", "r²SCAN+rVV10 single point, 3 runs (11 atoms, 25 k-points): from 36 s to 1.7 min (spin-polarised) on 4 vCPUs (Intel Xeon), summing to 3.9 min.", "r²SCAN+rVV10 relaxation, 4 runs (11 atoms): from 28 s (25 k-points, 4 steps) to 77 s (25 k-points, 13 steps) on 16 vCPUs, summing to 2.8 min.", "r²SCAN+rVV10 single point with band energies, 2 runs (11 atoms, 30 k-points): 19 s (bands at 63 k-points) and 19 s (bands at 27 k-points) on 16 vCPUs (Intel Xeon).", "r²SCAN+rVV10+SOC single point with band energies (11 atoms, 25 k-points, bands at 13 k-points): 58 s on 16 vCPUs (Intel Xeon).", "Together these used 87 vCPU-minutes."]}}